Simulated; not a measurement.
{"formula": "MnFeCrO4", "space_group": "P4_122", "property": "Bader charges", "method": {"name": "r²SCAN+U (U = 1.7 eV on Mn, 2.5 eV on Fe and 1 eV on Cr), with Bader's analysis of the density", "program": "our DFT code", "known_error": "In our tests on over 100 crystals, our DFT code's and VASP's mean charges of an element differed by 0.01 e in the median, and by about 0.3 e at most, in perchlorates, where our DFT code's match a calculation with all the electrons."}, "notes": ["A Bader charge is not an oxidation state: in a salt it's usually smaller, and in an alloy it also counts how the atoms share the space.", "Our own script averages the atoms' charges, and gives any maximum of the density on a bond between two like atoms of a non-metal or metalloid to those atoms.", "The remaining notes are on the crystal's structure and ground state.", "In our tests on oxides, the gap in r²SCAN with a U missed measured ones by 0.5 eV on average, and was about as often too wide as too narrow.", "r²SCAN+U can choose the wrong magnetic order, or give one to a crystal that really has none."], "values": {"mean_charges_e": {"Mn": 1.52, "Fe": 1.88, "Cr": 1.86, "O": -1.31}, "mean_basin_volumes_Å3": {"Mn": 11.7, "Fe": 7.7, "Cr": 7.7, "O": 12.4}}, "structure": {"cell": {"a": 6.004, "c": 8.502}, "sites": [["Mn", "4c", 0.2521, 0.2521, 0.375], ["Fe", "4a", 0, 0.251, 0], ["Cr", "4b", 0.5, 0.2491, 0], ["O", "8d", 0.0249, 0.2532, 0.7606], ["O", "8d", 0.2538, 0.4741, 0.9847]], "relaxed_in": "r²SCAN+U (U = 1.7 eV on Mn, 2.5 eV on Fe and 1 eV on Cr)", "starting_structure": "a calculated one from the Open Quantum Materials Database"}, "ground_state": {"method": "r²SCAN+U", "program": "our DFT code", "energy_above_hull_meV_per_atom": 0, "magnetic_order": "ferrimagnetic"}, "run_times": {"this_property": ["Our DFT code, r²SCAN+U single point with Bader charges (28 atoms, 108 k-points, spin-polarised): 34 s on 16 vCPUs (AMD EPYC)."]}}